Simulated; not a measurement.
{"formula": "MgGeTeO6", "space_group": "P-31c", "property": "point defect", "of": {"defect": "Mg on Ge's site"}, "method": {"name": "r²SCAN supercell at one k-point, searched from several starting structures in PBEsol, corrected for its size, and set against HSE06's band edges", "program": "VASP 6.6.1, with our DFT code for the band edges and the permittivity, and pydefect 0.10.1 for the correction", "known_error": "This sort of defect wasn't checked systematically, but donors' levels deeper than 0.1 eV were 0.4 eV from measured ones on average, and anion vacancies' 0.6 eV, and localised holes were up to 0.8 eV too deep; formation energies were 0.5 eV off for Schottky and Frenkel pairs, nearly all in halides, and a like calculation of neutral oxygen vacancies was 0.8 eV off."}, "notes": ["Charges from +2 to −2 were calculated, in a supercell of 72 atoms whose images lie 9.9 Å apart. There, at one mean-value k-point, away from Γ, VASP relaxed 17 defect structures with PBEsol, and then, with r²SCAN, the best at each charge that the defect held. A relaxation stops, often at its first step in the second functional, once it is predicted to gain under 4 meV more in the first or 8 meV in the second, and that gain is counted. One that runs out of steps may have up to 50 meV left. The size correction (after Kumagai and Oba) uses a static permittivity of 7.8 to 10.6 by axis.", "Each charge's spin was chosen at a k-point that splits degenerate levels, and in PBEsol unless another came close there, so a higher one may be the true one. Only the nearest neighbours are listed, so longer bonds may be left out. HSE06 often makes so wide a gap too narrow, by a few tenths of an eV or, in the widest, by over 2 eV, so levels may lie further from one edge or both than is given, and one just inside the true gap may be missed. The edges' error also passes into the formation energies of charged states, and of those with a shallow or localised carrier.", "The remaining notes are on the crystal's structure and ground state.", "The gap in r²SCAN is typically 20 to 30% too narrow, by our tests."], "caution": "Some of these results are doubtful; see the notes after them.", "structure": {"cell": {"a": 4.969, "c": 9.096}, "sites": [["Mg", "2b", 0, 0, 0], ["Ge", "2c", "1/3", "2/3", 0.25], ["Te", "2d", "2/3", "1/3", 0.25], ["O", "12i", 0.0045, 0.359, 0.1354]], "relaxed_in": "r²SCAN", "starting_structure": "a calculated one from the Alexandria database"}, "values": {"host_band_gap_eV": 4.73, "stable_charges": null, "transition_levels": [{"charges": "0/-1", "above_valence_band_eV": null, "below_conduction_band_eV": null}, {"charges": "-1/-2", "above_valence_band_eV": 2.44, "below_conduction_band_eV": 2.28, "kind": "hole localised at the defect"}], "formation_energy_with_fermi_level_at_valence_band_top_eV": {"0": null, "-1": 5.29, "-2": 7.73}, "formation_energy_with_fermi_level_in_mid_gap_eV": 2.92, "growth_for_these_energies": {"chemical_potentials_from_elements_at_0_K_eV": {"Mg": -5.34, "Ge": -3.44}, "in_equilibrium_with": ["solid GeO₂ from the Materials Project", "solid Mg₃TeO₆ from the Materials Project", "solid Mg₂Te₃O₈ from the Materials Project"]}, "unpaired_electrons": {"-1": 1, "-2": 0}, "capture_of_a_carrier": {"charge_before": -1, "captures": "electron", "zero_phonon_line_eV": 2.28, "relaxation_energy_eV": 1.29, "mean_phonon_energy_meV": 61, "huang_rhys_factor": 21.1, "classical_barrier_to_nonradiative_capture_eV": 0.19, "emission_peak_if_radiative_eV": 1.0, "emission_width_at_300_K_eV": 0.73}}, "ground_state": {"method": "r²SCAN", "program": "our DFT code", "energy_above_hull_meV_per_atom": 0, "magnetic_order": "none"}, "notes_on_the_results": {"notes": ["Aligned by the mean electrostatic potential, HSE06's valence-band top lies 0.92 eV below r²SCAN's, and its conduction-band bottom 0.32 eV above r²SCAN's, whose gap is 3.49 eV with the supercell's settings. These values leave out spin–orbit coupling, which hardly changes the ground state's gap. Unless it is said below, a deep level stays put while those edges move, so its depth changes by that edge's shift.", "The level (0/−1) isn't given: a further hole may well be held like the one before it, but this method can't show how deeply. At the level (−1/−2) the hole is localised on a single O (one with 2 Mg and 1 Te neighbours). Its energy is taken from the orbital that it empties, in the distorted cell with that orbital filled, since r²SCAN would spread it out, and moves with the valence-band top from r²SCAN to HSE06.", "At a charge of −2, it has 6 O at 2.01 Å, where Ge had 6 O at 1.90 Å. At a charge of +1, with three unpaired electrons and 71% of the atoms' spin on six O, it has 6 O at 2.00 Å, where Ge had 6 O at 1.90 Å. At a charge of −1 the defect has the localised hole. 79% of its orbital is on one O, with 6% on another O nearby. The first O's bond to Te, of 1.86 Å, lengthens by 0.14 Å, and its 2 bonds to Mg, of 2.02 Å, lengthen by between 0.08 and 0.14 Å.", "By these energies the crystal can't form from O₂ at 1000 K and 1 bar (−1.10 eV for O), so the growth that needs the least of that gas is taken, whether or not it is the best.", "At a charge of −1 the defect can capture an electron from the conduction-band bottom, which frees 2.28 eV. The atoms then move, by 2.3 amu^½ Å in mass-weighted distance, and give 1.29 eV to phonons, so the emission peaks at 1.00 eV. Of that relaxation, 0.39 eV is the correction for the cell's size, mostly for the ions' polarisation beyond it. The motion and its forces are only those within the cell. By the forces that set off that motion, the phonons' mean energy is 61 meV, and so the Huang–Rhys factor is 21. That makes the band 0.66 eV wide at half its height in the cold, and 0.73 eV at 300 K. The two states' parabolas cross 0.19 eV up, which is the classical barrier to capture without light. Any error in HSE06's gap passes into these energies. Stiff modes rule the phonons' mean energy, so the Huang–Rhys factor is a lower bound. The electron is taken from its band's edge, though by this method it first traps itself in this crystal, by perhaps 0.22 eV, which would lower the zero-phonon line by as much. In our tests in GaN, this method's emission peaks were 0.15 to 0.9 eV too low.", "These further numbers aren't settled. A state at a charge of 0 isn't counted, since this method can't put a further, loosely held hole on the same footing as the trapped first one. If it is counted, then by r²SCAN's own states, at +2, +1, 0, −1 and −2, without the trapped one, (+1/0) lies 1.08 eV above the valence-band top, and (0/−1) lies 1.49 eV above the valence-band top.", "At a charge of +1, but for the move of the valence-band top to HSE06's, holes are bound hardly more deeply than in the perfect crystal, if at all, and may lie on the host. So that charge isn't counted. By this method a hole also traps itself in the perfect crystal, by 0.76 eV, so no more than the rest of its depth binds it to the defect. Whether a charge more positive than 0 is stable isn't known, since that turns on an energy that this method can't give.", "These numbers aren't settled, and are only for information. The charges that came out stable are +1, −1 and −2. With the Fermi level at the valence-band top, the formation energy came out at 3.14 eV at a charge of +1 and 5.04 eV or less at 0. A bound isn't a run's energy, but that of the next charge with a weakly bound carrier added. Counted from the valence-band top, the runs put the level (+1/−1) at 1.07 eV.", "With the Fermi level less than 0.86 eV below the conduction-band bottom its energy is below zero, so it would form until it had pushed the Fermi level back."]}, "run_times": {"this_property": ["Our DFT code, r²SCAN single point (18 atoms, 75 k-points): 8 s on 4 vCPUs (Intel Xeon Platinum 8488C).", "Our DFT code, HSE06 single point with band energies (18 atoms, 32 k-points, bands at 3 k-points): 45 s on 16 vCPUs (Intel Xeon Platinum 8488C).", "Our DFT code, r²SCAN single point with band energies (18 atoms, 144 k-points, bands at 4 k-points): 15 s on 4 vCPUs (Intel Xeon 6975P-C).", "Our DFT code, r²SCAN DFPT Γ-point phonons, permittivity and Born charges with their ground state (18 atoms, 75 k-points, further k-points of its own for the field's response): 29 s on 16 vCPUs (AMD EPYC).", "pydefect, finite-size charge corrections, 24 runs: 2 to 3 s each on 4 vCPUs (Intel Xeon), summing to 52 s.", "Its runs, timed or not, include those on the perfect crystal, and any on an element, but not those behind its hull of competing phases."]}}